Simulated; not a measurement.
{"formula": "SrBiInCl6", "space_group": "P-31c", "property": "relaxed structure and formation energy", "method": {"name": "r²SCAN+rVV10", "program": "dft"}, "notes": ["A learned potential took the relaxation's first steps, and DFT finished it. No distortion of lower symmetry was looked for, except any that an order of spins or orbitals brings, so the crystal may be unstable against one.", "The values with spin–orbit coupling rest on a further run, with no atom moved. All the others leave it out. In our tests on four compounds of Pb, formation energies lay 0.12 eV per atom below measured enthalpies on average without the coupling, and 0.03 below with it.", "The hull is built from a list of measured and predicted phases of these elements, in the same method. Most of those were relaxed by a learned potential and then loosely by DFT, which in a few left the potential's cell as it was.", "Without spin–orbit coupling, which lowers free atoms of Tl, Pb, Bi and Po, the cohesive energy is too high.", "Through its 6 Cl, Sr shares edges with 3 Bi, and corners with 6 In. Through its 6 Cl, Bi shares edges with 3 Sr, and corners with 6 In. Through its 6 Cl, In shares corners with 6 Sr and 6 Bi.", "Our list of phases has no other structure of this formula, so none was compared.", "Without spin–orbit coupling, the gap in r²SCAN+rVV10 of a compound of Pb, Bi or Po can be far wider than the real one, as it is in PbTe and Bi₂Te₃.", "With spin–orbit coupling a gap in r²SCAN+rVV10 is usually too narrow, so it needn't be nearer the real one than the gap without."], "structure": {"cell": {"a": 7.353, "c": 12.653}, "sites": [["Sr", "2c", "1/3", "2/3", 0.25], ["Bi", "2d", "2/3", "1/3", 0.25], ["In", "2b", 0, 0, 0], ["Cl", "12i", 0.0175, 0.3729, 0.6284]], "relaxed_in": "r²SCAN+rVV10", "before_relaxation": {"source": "a calculated one from the Alexandria database", "space_group": "P-31c", "cell": {"a": 7.414, "c": 13.509}, "sites": [["Sr", "2c", "1/3", "2/3", 0.25], ["Bi", "2d", "2/3", "1/3", 0.25], ["In", "2b", 0, 0, 0], ["Cl", "12i", 0.0184, 0.3718, 0.6352]]}}, "values": {"formation_energy_eV_per_atom": -1.699, "energy_above_hull_meV_per_atom": 109, "cohesive_energy_eV_per_atom": 3.37, "band_gap_eV": 3.17, "gap_is_direct": false, "least_direct_gap_eV": 3.19, "density_g_per_cm3": 3.5, "volume_Å3_per_atom": 32.91, "magnetic_order": "none", "formation_energy_with_spin_orbit_eV_per_atom": -1.649, "band_gap_with_spin_orbit_eV": 2.03, "least_direct_gap_with_spin_orbit_eV": 2.03, "dimensions_of_bonding": 3, "is_polar": false, "nearest_neighbours_Å": {"Bi–Cl": 2.72, "Sr–Cl": 2.89, "In–Cl": 3.13}, "neighbours": {"Sr": "6 Cl at 2.89 Å [SrCl₆ octahedron, angles 79 to 94°]", "Bi": "6 Cl at 2.72 Å [BiCl₆ octahedron, angles 85 to 93°]", "In": "6 Cl at 3.13 Å [InCl₆ octahedron, angles 84 to 96°]", "Cl": "1 Bi at 2.72 Å, 1 Sr at 2.89 Å and 1 In at 3.13 Å"}, "lowest_mixture_of_other_formulas": [{"formula": "InCl3", "space_group": "C2/m", "share_of_atoms": 0.444, "formation_energy_eV_per_atom": -1.461, "structure_is_by_analogy": true}, {"formula": "SrCl2", "space_group": "Pnma", "share_of_atoms": 0.333, "formation_energy_eV_per_atom": -2.932, "structure_is_by_analogy": true}, {"formula": "BiCl3", "space_group": "Cmc2_1", "share_of_atoms": 0.148, "formation_energy_eV_per_atom": -1.23, "structure_is_from": "our own calculations"}, {"formula": "Bi", "share_of_atoms": 0.074}], "energy_above_that_mixture_meV_per_atom": 109}, "notes_on_the_results": {"notes": ["The formation energy is relative to fcc Sr (ferromagnetic in r²SCAN+rVV10, unlike the real metal; the moments lower that metal by about 8 meV per Sr atom), rhombohedral Bi, fcc In and Cl₂ molecules.", "The SrCl₂ in the mixture lies 9 meV per atom below a measured form, which is in space group Fm-3m (COD 1541509).", "No moments survive from a start with parallel spins.", "The band gap is indirect, from Γ to a point near k = (0.54, −0.26, 0.16). The least direct gap lies at Γ. Here k is in the reciprocal axes of the conventional cell."], "on_the_method": {"known_error": "On compounds with a large volume per atom in our tests, it missed measured formation enthalpies by 0.06 eV per atom and volumes by 1.7% on average. Its competing phases and elements may have used any of our builds. Put on one zero, their energies agreed within 0.13 meV per atom in nine of ten, but about one magnetic run in fifty ended in another state."}}, "run_times": {"relaxation_and_ground_state": ["The learned potential PET-MAD, first guess at the structure, which DFT may not use (18 atoms): 14 s on 4 vCPUs (AMD EPYC).", "r²SCAN+rVV10 single point (18 atoms, 32 k-points, spin-polarised): 10 s on 16 vCPUs (AMD EPYC).", "r²SCAN+rVV10 single point (18 atoms, 12 k-points): 16 s on 4 vCPUs (Intel Xeon).", "r²SCAN+rVV10 relaxation, 3 runs (18 atoms): from 5 s (75 k-points, 2 steps) to 18 s (32 k-points, 7 steps) on 16 vCPUs, summing to 30 s.", "r²SCAN+rVV10 single point with band energies, 3 runs (18 atoms, 18 k-points): from 5 s (bands at 21 k-points) to 9 s (bands at 25 k-points) on 16 vCPUs (AMD EPYC), summing to 20 s.", "r²SCAN+rVV10 single point with band energies (18 atoms, 18 k-points, bands at 9 k-points): 29 s on 4 vCPUs (Intel Xeon).", "r²SCAN+rVV10+SOC single point with band energies, 2 runs (18 atoms, 12 k-points): 22 s (bands at 8 k-points) and 23 s (with a search for the band edges over many further k-points) on 16 vCPUs (Intel Xeon).", "Together these used 32 vCPU-minutes."]}}